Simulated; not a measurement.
{"formula": "HoRh3B2", "space_group": "P6/mmm", "property": "plasma frequency and Fermi velocity", "method": {"name": "r²SCAN", "program": "Our DFT code and BoltzTraP2 26.3.1", "known_error": "In our tests on 28 metals, its plasma frequencies missed the measured ones by 13% in the median and were mostly too high, most of all in the magnets Fe and FeSn, at 1.7 and 2.6 times the measured."}, "notes": ["BoltzTraP2 interpolated the bands from 209 irreducible k-points. The sums over the Fermi surface are at 300 K, without spin–orbit coupling. The plasma frequency is Drude's, unscreened. All electrons are taken to have one mean free path λ, which isn't calculated. Correlations that make electrons heavier are left out.", "The remaining notes are on the crystal's structure and ground state.", "Ho is calculated as trivalent, with its 4f electrons held in the core, so their moment and levels are left out. Its PAW file is pslibrary's, regenerated with an added f projector that was set by agreement with VASP."], "structure": {"cell": {"a": 5.378, "c": 3.11}, "sites": [["Ho", "1a", 0, 0, 0], ["Rh", "3g", 0.5, 0, 0.5], ["B", "2c", "1/3", "2/3", 0]], "relaxed_in": "r²SCAN", "starting_structure": "a calculated one from the Materials Project"}, "values": {"plasma_frequency_eV": 4.79, "rms_fermi_velocity_1e5_m_per_s": 5.65, "resistivity_times_mean_free_path_1e-16_ohm_m2": 12.9, "lowest_plasma_frequency_eV": 2.92, "highest_plasma_frequency_eV": 7.19, "resistivity_times_mean_free_path_along_best_axis_1e-16_ohm_m2": 6.16, "resistivity_times_mean_free_path_along_worst_axis_1e-16_ohm_m2": 28.7}, "ground_state": {"method": "r²SCAN", "program": "our DFT code", "energy_above_hull_meV_per_atom": 0, "magnetic_order_without_4f_moments": "none"}, "notes_on_the_results": {"notes": ["The plasma frequency is 2.92 eV in the ab plane and 7.19 along c, with a root mean square of 4.79. On their own k-mesh, these sums have 0.36 states per eV and atom at the Fermi level.", "The resistivity times λ is 28.7 × 10⁻¹⁶ Ω m² in the ab plane and 6.16 along c, with a harmonic mean of 12.9."]}, "run_times": {"this_property": ["Our DFT code, r²SCAN single point with band energies, 3 runs (6 atoms, 832 k-points): from 9 s (bands at 96 k-points) to 21 s (bands at 320 k-points) on 4 vCPUs (AMD EPYC), summing to 43 s.", "BoltzTraP2, band interpolation and Boltzmann transport, 2 runs (6 atoms, 5 bands): 8 s (96 irreducible k-points) and 8 s (209 irreducible k-points) on 4 vCPUs (AMD EPYC).", "Together these used 3.9 vCPU-minutes."]}}